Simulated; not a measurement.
{"formula": "PtC10N2H8Cl4", "space_group": "P-1", "property": "relaxed structure and formation energy", "method": {"name": "r²SCAN+rVV10", "program": "dft", "known_error": "On molecular and organic crystals with hydrogen in our tests, none with a Hubbard U, it put 14 formation energies 0.1 eV per atom below their measured enthalpies, and made volumes 5% too small, on average. Its competing phases and elements may have used any of our builds. Put on one zero, their energies agreed within 0.13 meV per atom in nine of ten, but about one magnetic run in fifty ended in another state."}, "notes": ["The values with spin–orbit coupling rest on a further run, with no atom moved. All the others leave it out.", "The hull is built from a list of measured and predicted phases of these elements, in the same method. Most of those were relaxed by a learned potential and then loosely by DFT, which in a few left the potential's cell as it was.", "In our tests the cohesive energies of 22 transition metals missed by 0.4 eV per atom on average, and a compound carries its elements' errors in proportion.", "The formation energy leaves out zero-point energy, which matters with so much hydrogen.", "The cohesive energy is relative to free atoms, and not to free molecules.", "An organic compound can lie far above the hull and still keep, since its bonds change only over high barriers.", "A label such as H1 counts that element's sites, in the structure's order.", "The formation energy is relative to N₂ molecules, H₂ molecules, fcc Pt, graphite and Cl₂ molecules.", "Our list of phases has no other structure of this formula, so none was compared.", "In a crystal of molecules, the gap in r²SCAN+rVV10 was typically 35 to 45% narrower than by G₀W₀ in our tests.", "With spin–orbit coupling a gap in r²SCAN+rVV10 is usually too narrow, so it needn't be nearer the real one than the gap without."], "structure": {"cell": {"a": 5.481, "b": 7.067, "c": 8.561, "alpha": 70.69, "beta": 80.04, "gamma": 86.75}, "sites": [["N", "2i", 0.2554, 0.8768, 0.8645], ["H", "2i", 0.0518, 0.9521, 0.67], ["H", "2i", 0.2107, 0.3774, 0.1119], ["H", "2i", 0.283, 0.3884, 0.3902], ["H", "2i", 0.4797, 0.7885, 0.0476], ["Pt", "1a", 0, 0, 0], ["C", "2i", 0.2157, 0.8759, 0.7144], ["C", "2i", 0.3712, 0.306, 0.1652], ["C", "2i", 0.3765, 0.7784, 0.6228], ["C", "2i", 0.4108, 0.3129, 0.3189], ["C", "2i", 0.458, 0.787, 0.9248], ["Cl", "2i", 0.0807, 0.3128, 0.8025], ["Cl", "2i", 0.2974, 0.7676, 0.4397]], "relaxed_in": "r²SCAN+rVV10", "before_relaxation": {"source": "a measured one from the Crystallography Open Database", "space_group": "P-1", "cell": {"a": 5.544, "b": 7.143, "c": 8.665, "alpha": 71.15, "beta": 79.63, "gamma": 85.99}, "sites": [["N", "2i", 0.2535, 0.8752, 0.8643], ["H", "2i", 0.0746, 0.9403, 0.6724], ["H", "2i", 0.2303, 0.3668, 0.126], ["H", "2i", 0.3028, 0.3791, 0.3836], ["H", "2i", 0.4851, 0.785, 0.0266], ["Pt", "1a", 0, 0, 0], ["C", "2i", 0.2144, 0.8736, 0.7151], ["C", "2i", 0.3741, 0.3077, 0.1678], ["C", "2i", 0.3737, 0.777, 0.6241], ["C", "2i", 0.4152, 0.3144, 0.3204], ["C", "2i", 0.4576, 0.7846, 0.9216], ["Cl", "2i", 0.0801, 0.3067, 0.8072], ["Cl", "2i", 0.2969, 0.7693, 0.4418]]}}, "values": {"formation_energy_eV_per_atom": -0.148, "energy_above_hull_meV_per_atom": 278, "cohesive_energy_eV_per_atom": 4.82, "band_gap_eV": 2.46, "gap_is_direct": false, "least_direct_gap_eV": 2.5, "density_g_per_cm3": 2.66, "volume_Å3_per_atom": 12.33, "magnetic_order": "none", "formation_energy_with_spin_orbit_eV_per_atom": -0.145, "band_gap_with_spin_orbit_eV": 2.29, "least_direct_gap_with_spin_orbit_eV": 2.31, "dimensions_of_bonding": 0, "is_polar": false, "nearest_neighbours_Å": {"H–C": 1.08, "N–C": 1.34, "C–C": 1.38, "C–Cl": 1.72, "N–Pt": 2.01, "Pt–Cl": 2.31}, "neighbours": {"N": "2 C at 1.34 Å (120° apart) and 1 Pt at 2.01 Å", "H1, H2, H3 and H4": "1 C at 1.08 Å", "Pt": "2 N at 2.01 Å (180° apart) and 2 Cl at 2.31 Å [PtN₂Cl₂ square]", "C1 and C5": "1 H at 1.08 Å, 1 N at 1.34 Å and 1 C at 1.38 Å (N–C–C 121°)", "C2 and C4": "1 H at 1.08 Å and 2 C at 1.38 to 1.39 Å (C–C–C 117 to 120°)", "C3": "2 C at 1.38 and 1.39 Å (120° apart) and 1 Cl at 1.72 Å", "Cl1": "1 Pt at 2.31 Å", "Cl2": "1 C at 1.72 Å"}, "lowest_mixture_of_other_formulas": [{"formula": "C", "share_of_atoms": 0.4}, {"formula": "(NH4)2PtCl6", "space_group": "P2_1/c", "share_of_atoms": 0.34, "formation_energy_eV_per_atom": -0.754, "structure_is_by_analogy": true}, {"formula": "NH4Cl", "space_group": "P-43m", "share_of_atoms": 0.24, "formation_energy_eV_per_atom": -0.706, "structure_is_from": "the Materials Project"}, {"formula": "Pt", "share_of_atoms": 0.02}], "energy_above_that_mixture_meV_per_atom": 278}, "measured": ["Measured at 150 K: a = 5.544 Å, b = 7.143 Å, c = 8.665 Å, α = 71.15°, β = 79.63° and γ = 85.99° (Journal of the American Chemical Society, 2005; COD 4100141). The relaxed volume is 3.5% smaller. In the measured cell, the relaxed fractional coordinates put every atom but H within 0.05 Å of its measured place, and every H within 0.19 Å. A measured place of H is often rough, above all where it was found with X-rays, which hardly see H and put it too near the atom that it is bonded to.", "Measured: volume 13.56 Å³/atom (150 K, diffraction)."], "notes_on_the_results": {"notes": ["DFT reaches this structure both by itself and after a learned potential has taken the relaxation's first steps. No distortion of lower symmetry was looked for, except any that an order of spins or orbitals brings, so the crystal may be unstable against one.", "The strongest bonds, judged by their lengths, form separate PtC₁₀N₂H₈Cl₄ groups, and the shortest contact between those is H–Cl at 2.73 Å. Between atoms other than H it is C–C at 3.35 Å.", "No moments survive from a start with parallel spins.", "The band gap is indirect, from the zone-boundary point k = (0, 0.5, 0.5) to the zone-boundary point k = (0, 0.5, 0). The least direct gap lies at the zone-boundary point k = (0, 0.5, 0). Here k is in the reciprocal axes of the conventional cell."]}, "run_times": {"relaxation_and_ground_state": ["The learned potential PET-MAD, first guess at the structure, which DFT may not use (25 atoms): 24 s on 4 vCPUs (AMD EPYC).", "r²SCAN+rVV10 single point, 2 runs (25 atoms, 36 k-points, spin-polarised): 7 to 11 s each on 16 vCPUs (AMD EPYC).", "r²SCAN+rVV10 single point (25 atoms, 24 k-points): 14 s on 4 vCPUs (AMD EPYC).", "r²SCAN+rVV10 relaxation, 4 runs (25 atoms): from 11 s (24 k-points, 8 steps) to 17 s (36 k-points, 10 steps) on 16 vCPUs (AMD EPYC), summing to 57 s.", "r²SCAN+rVV10 single point with band energies, 3 runs (25 atoms, 36 k-points): from 7 s (bands at 30 k-points) to 10 s (bands at 141 k-points) on 16 vCPUs (AMD EPYC), summing to 26 s.", "r²SCAN+rVV10+SOC single point with band energies, 2 runs (25 atoms, 24 k-points): 13 s (with a search for the band edges over many further k-points) and 14 s (bands at 13 k-points) on 16 vCPUs (AMD EPYC).", "Together these used 37 vCPU-minutes."]}}